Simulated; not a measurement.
{"material": "Ag(001) on CoSi₂(111) (fluorite structure)", "family": "metal films on silicides and a germanide", "design": {"metal": "Ag(001)", "substrate": "CoSi2(111)"}, "interface": "Ag(001) on CoSi₂(111) (fluorite structure)", "metal_structure": "fcc", "model": "A clean film on a clean face, at 0 K. It is strained to a common cell with at least six of its atoms to a layer, and never to a smaller one or a multiple of that, even where the two lattices match, so it usually meets the face at many different sites. The work of adhesion is the work to part them, or twice the metal's surface energy if that is less. The contact angle follows from it by the Young–Dupré equation.", "method": "r²SCAN+rVV10 with PAW at 450 eV, in the DFT code. The learned potential PET-MAD searched for the face's reconstruction and the film's placing, and DFT relaxed the lowest that it found, with the ceramic's lower half held and the film's outer layers rigid. There is no dipole correction. Each material's crystal and surface energy, and an insulator's band edges, were calculated once beforehand, and aren't among this design's timed runs.", "check_against_measurements": {"summary": "No measurement of wetting was found for these crystals, so the values are unchecked. On insulating oxides and halides, the same method's changes were 0.73 J/m² off, against 0.84 for predicting none.", "properties": {}}, "work_of_adhesion_J_per_m2": 2.35, "work_to_part_J_per_m2": 2.35, "work_to_part_before_sides_relax_J_per_m2": 2.46, "work_to_part_by_PET_MAD_J_per_m2": 1.6, "given_back_as_sides_relax_J_per_m2": {"film": 0.04, "ceramic": 0.07}, "contact_angle_degrees": 36, "metal_surface_energy_J_per_m2": 1.29, "ceramic_surface_energy_mean_of_both_faces_J_per_m2": 1.98, "first_layer_above_highest_ceramic_atom_angstrom": 2.02, "first_layer_to_nearest_ceramic_atom": {"Ag–Si": {"least_angstrom": 2.41, "mean_angstrom": 2.57, "film_atoms": 12, "film_atoms_near_the_least": 11, "near_means_within_angstrom": 0.35}, "Ag–Co": {"least_angstrom": 2.67, "mean_angstrom": 2.95, "film_atoms": 12, "film_atoms_near_the_least": 8, "near_means_within_angstrom": 0.35}}, "in_the_top_angstrom_of_a_cell_of_the_bare_face": "1 Si and 1 Co", "area_angstrom2": 97.6, "film_principal_strains": [0.0368, -0.0555], "angle_as_laid_between_film_shortest_in_plane_bond_and_face_shortest_repeat_degrees": 5.2, "k_mesh": [4, 2, 1], "crystals": ["CoSi₂ is indexed in Fm-3m, with a = 5.308 Å, as DFT relaxed it. It started from the Crystallography Open Database's entry 1008148, which PET-MAD relaxed first."], "structure_relaxed_by_PET_MAD": {"cell_angstrom": [[5.63, 3.25, 0.0], [-7.506, 13.001, 0.0], [0.0, 0.0, 26.8]], "elements": ["Si", "Si", "Si", "Si", "Si", "Si", "Si", "Si", "Co", "Co", "Co", "Co", "Co", "Co", "Co", "Co", "Si", "Si", "Si", "Si", "Si", "Si", "Si", "Si", "Si", "Si", "Si", "Si", "Si", "Si", "Si", "Si", "Co", "Co", "Co", "Co", "Co", "Co", "Co", "Co", "Si", "Si", "Si", "Si", "Si", "Si", "Si", "Si", "Si", "Si", "Si", "Si", "Si", "Si", "Si", "Si", "Co", "Co", "Co", "Co", "Co", "Co", "Co", "Co", "Si", "Si", "Si", "Si", "Si", "Si", "Si", "Si", "Ag", "Ag", "Ag", "Ag", "Ag", "Ag", "Ag", "Ag", "Ag", "Ag", "Ag", "Ag", "Ag", "Ag", "Ag", "Ag", "Ag", "Ag", "Ag", "Ag", "Ag", "Ag", "Ag", "Ag", "Ag", "Ag", "Ag", "Ag", "Ag", "Ag", "Ag", "Ag", "Ag", "Ag", "Ag", "Ag", "Ag", "Ag", "Ag", "Ag", "Ag", "Ag", "Ag", "Ag", "Ag", "Ag", "Ag", "Ag"], "positions_angstrom": [[-1.872, 11.924, 5.5], [-5.625, 11.924, 5.5], [0.005, 8.673, 5.5], [-3.748, 8.673, 5.5], [1.881, 5.423, 5.5], [-1.872, 5.423, 5.5], [3.758, 2.173, 5.5], [0.005, 2.173, 5.5], [-3.746, 10.841, 6.154], [-1.869, 14.092, 6.154], [-1.869, 7.591, 6.154], [0.007, 10.841, 6.154], [0.007, 4.341, 6.154], [1.884, 7.591, 6.154], [1.884, 1.09, 6.154], [3.76, 4.341, 6.154], [-5.622, 9.758, 6.939], [-3.745, 13.008, 6.939], [-3.745, 6.508, 6.939], [-1.869, 9.758, 6.939], [-1.869, 3.257, 6.939], [0.008, 6.508, 6.939], [0.008, 0.007, 6.939], [1.884, 3.257, 6.939], [-3.753, 10.834, 8.44], [-1.876, 14.085, 8.44], [-1.876, 7.584, 8.44], [0.0, 10.834, 8.44], [0.0, 4.334, 8.44], [1.877, 7.584, 8.44], [1.877, 1.084, 8.44], [3.753, 4.334, 8.44], [-5.63, 9.751, 9.237], [-3.753, 13.001, 9.237], [-3.753, 6.501, 9.237], [-1.877, 9.751, 9.237], [-1.877, 3.25, 9.237], [-0.0, 6.501, 9.237], [0.0, 0.0, 9.237], [1.877, 3.25, 9.237], [-1.882, 11.921, 10.027], [-5.632, 11.924, 9.99], [0.004, 8.668, 10.014], [-3.756, 8.666, 10.02], [1.885, 5.413, 10.023], [-1.869, 5.42, 10.008], [3.753, 2.169, 9.987], [0.003, 2.165, 10.007], [-0.021, 12.993, 11.523], [-3.762, 12.999, 11.52], [1.89, 9.75, 11.522], [-1.88, 9.75, 11.528], [3.767, 6.486, 11.516], [0.034, 6.498, 11.527], [-1.892, 16.261, 11.504], [1.87, 3.242, 11.508], [-1.882, 11.913, 12.387], [-5.652, 11.92, 12.268], [0.013, 8.663, 12.347], [-3.751, 8.655, 12.354], [1.912, 5.398, 12.367], [-1.856, 5.43, 12.324], [-3.786, 15.165, 12.259], [-0.007, 2.16, 12.316], [-3.813, 10.834, 12.867], [-1.914, 14.144, 12.871], [-1.834, 7.588, 12.903], [0.008, 10.814, 12.906], [0.002, 4.318, 12.87], [1.92, 7.585, 12.872], [-5.635, 14.091, 12.951], [3.774, 4.279, 12.972], [2.38, 14.37, 15.213], [0.707, 12.045, 14.992], [4.515, 12.712, 14.869], [0.02, 15.73, 14.95], [3.977, 16.64, 15.171], [-0.367, 20.084, 14.924], [-1.995, 17.682, 14.95], [1.834, 18.369, 14.927], [-2.706, 21.57, 15.02], [-4.371, 19.145, 14.881], [-4.822, 23.221, 15.056], [-0.948, 24.012, 15.116], [4.279, 14.713, 17.203], [2.548, 12.283, 17.17], [0.785, 9.838, 17.143], [2.019, 16.363, 17.199], [0.328, 13.904, 17.195], [1.586, 20.414, 17.078], [-0.128, 17.993, 17.081], [-1.865, 15.558, 17.127], [-0.643, 21.991, 17.152], [-2.351, 19.58, 17.123], [-2.834, 23.619, 17.163], [-4.565, 21.167, 17.155], [2.277, 14.304, 19.262], [0.556, 11.866, 19.262], [4.466, 12.679, 19.262], [0.087, 15.929, 19.262], [3.997, 16.742, 19.262], [-0.382, 19.992, 19.262], [-2.102, 17.554, 19.262], [1.807, 18.367, 19.262], [-2.571, 21.617, 19.262], [-4.291, 19.18, 19.262], [-4.761, 23.242, 19.262], [-0.851, 24.055, 19.262], [4.231, 14.71, 21.3], [2.511, 12.273, 21.3], [0.791, 9.835, 21.3], [2.042, 16.336, 21.3], [0.322, 13.898, 21.3], [1.573, 20.398, 21.3], [-0.147, 17.961, 21.3], [-1.868, 15.523, 21.3], [-0.616, 22.024, 21.3], [-2.337, 19.586, 21.3], [-2.806, 23.649, 21.3], [-4.526, 21.211, 21.3]]}, "structure_relaxed_by_DFT": {"cell_angstrom": [[5.63, 3.25, 0.0], [-7.506, 13.001, 0.0], [0.0, 0.0, 26.8]], "elements": ["Si", "Si", "Si", "Si", "Si", "Si", "Si", "Si", "Co", "Co", "Co", "Co", "Co", "Co", "Co", "Co", "Si", "Si", "Si", "Si", "Si", "Si", "Si", "Si", "Si", "Si", "Si", "Si", "Si", "Si", "Si", "Si", "Co", "Co", "Co", "Co", "Co", "Co", "Co", "Co", "Si", "Si", "Si", "Si", "Si", "Si", "Si", "Si", "Si", "Si", "Si", "Si", "Si", "Si", "Si", "Si", "Co", "Co", "Co", "Co", "Co", "Co", "Co", "Co", "Si", "Si", "Si", "Si", "Si", "Si", "Si", "Si", "Ag", "Ag", "Ag", "Ag", "Ag", "Ag", "Ag", "Ag", "Ag", "Ag", "Ag", "Ag", "Ag", "Ag", "Ag", "Ag", "Ag", "Ag", "Ag", "Ag", "Ag", "Ag", "Ag", "Ag", "Ag", "Ag", "Ag", "Ag", "Ag", "Ag", "Ag", "Ag", "Ag", "Ag", "Ag", "Ag", "Ag", "Ag", "Ag", "Ag", "Ag", "Ag", "Ag", "Ag", "Ag", "Ag", "Ag", "Ag"], "positions_angstrom": [[-1.872, 11.924, 5.5], [-5.625, 11.924, 5.5], [0.005, 8.673, 5.5], [-3.748, 8.673, 5.5], [1.881, 5.423, 5.5], [-1.872, 5.423, 5.5], [3.758, 2.173, 5.5], [0.005, 2.173, 5.5], [-3.746, 10.841, 6.154], [-1.869, 14.092, 6.154], [-1.869, 7.591, 6.154], [0.007, 10.841, 6.154], [0.007, 4.341, 6.154], [1.884, 7.591, 6.154], [1.884, 1.09, 6.154], [3.76, 4.341, 6.154], [-5.622, 9.758, 6.939], [-3.745, 13.008, 6.939], [-3.745, 6.508, 6.939], [-1.869, 9.758, 6.939], [-1.869, 3.257, 6.939], [0.008, 6.508, 6.939], [0.008, 0.007, 6.939], [1.884, 3.257, 6.939], [-3.753, 10.834, 8.44], [-1.876, 14.085, 8.44], [-1.876, 7.584, 8.44], [0.0, 10.834, 8.44], [0.0, 4.334, 8.44], [1.877, 7.584, 8.44], [1.877, 1.084, 8.44], [3.753, 4.334, 8.44], [-5.63, 9.751, 9.237], [-3.753, 13.001, 9.237], [-3.753, 6.501, 9.237], [-1.877, 9.751, 9.237], [-1.877, 3.25, 9.237], [0.0, 6.501, 9.237], [0.0, 0.0, 9.237], [1.877, 3.25, 9.237], [-1.881, 11.919, 10.038], [-5.632, 11.921, 9.998], [0.002, 8.668, 10.026], [-3.756, 8.667, 10.031], [1.881, 5.413, 10.033], [-1.875, 5.418, 10.019], [3.754, 2.17, 9.99], [0.003, 2.166, 10.018], [-0.022, 12.995, 11.512], [-3.763, 13.009, 11.504], [1.879, 9.752, 11.506], [-1.885, 9.751, 11.51], [3.761, 6.482, 11.506], [0.02, 6.496, 11.51], [-1.887, 16.269, 11.498], [1.87, 3.244, 11.496], [-1.883, 11.918, 12.397], [-5.644, 11.931, 12.281], [0.009, 8.665, 12.348], [-3.752, 8.657, 12.366], [1.902, 5.397, 12.382], [-1.87, 5.427, 12.337], [-3.772, 15.178, 12.261], [0.004, 2.167, 12.338], [-3.803, 10.836, 12.841], [-1.907, 14.137, 12.855], [-1.831, 7.59, 12.897], [0.004, 10.813, 12.905], [-0.006, 4.328, 12.858], [1.909, 7.582, 12.861], [-5.62, 14.098, 12.962], [3.768, 4.296, 12.981], [2.361, 14.361, 15.171], [0.673, 12.015, 15.003], [4.503, 12.709, 14.89], [0.038, 15.781, 14.978], [3.978, 16.66, 15.147], [-0.392, 20.052, 14.91], [-2.033, 17.646, 14.96], [1.823, 18.373, 14.932], [-2.686, 21.596, 15.018], [-4.37, 19.15, 14.891], [-4.829, 23.219, 15.015], [-0.935, 24.035, 15.098], [4.278, 14.707, 17.115], [2.539, 12.278, 17.093], [0.784, 9.831, 17.088], [2.018, 16.363, 17.123], [0.328, 13.913, 17.125], [1.575, 20.404, 17.027], [-0.133, 17.988, 17.028], [-1.875, 15.551, 17.07], [-0.643, 21.992, 17.071], [-2.353, 19.574, 17.057], [-2.839, 23.627, 17.094], [-4.557, 21.172, 17.083], [2.275, 14.304, 19.143], [0.554, 11.866, 19.143], [4.464, 12.679, 19.143], [0.085, 15.929, 19.143], [3.995, 16.742, 19.143], [-0.384, 19.992, 19.143], [-2.104, 17.554, 19.143], [1.806, 18.367, 19.143], [-2.573, 21.617, 19.143], [-4.293, 19.18, 19.143], [-4.762, 23.242, 19.143], [-0.853, 24.055, 19.143], [4.23, 14.71, 21.181], [2.509, 12.273, 21.181], [0.789, 9.835, 21.181], [2.04, 16.336, 21.181], [0.32, 13.898, 21.181], [1.571, 20.398, 21.181], [-0.149, 17.961, 21.181], [-1.869, 15.523, 21.181], [-0.618, 22.024, 21.181], [-2.338, 19.586, 21.181], [-2.808, 23.649, 21.181], [-4.528, 21.211, 21.181]]}, "run_times": ["search of a film's placings with PET-MAD (120 atoms): 66 s on 16 vCPUs (AMD EPYC).", "r²SCAN+rVV10 relaxation of a slab, 5 runs (48 to 120 atoms): 31 to 293 s each on 16 vCPUs (AMD EPYC, Intel Xeon)."]}